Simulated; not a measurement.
{"formula": "LiSr2CoN2", "space_group": "P4_2/mnm", "property": "band gap", "method": {"name": "HSE06, without phonons or spin–orbit coupling", "program": "dft", "known_error": "In our tests on 44 magnetic insulators of 3d metals, HSE06 missed the measured gap, mostly an edge of absorption, by 0.7 eV on average, and was usually too wide."}, "notes": ["The least direct gap is taken within one spin.", "HSE06 can open a false gap in a magnetic chalcogenide, pnictide or intermetallic compound of V, Cr, Fe, Co or Ni that is really a metal, or make a real gap far too wide: in one of our tests three times the measured one.", "The remaining notes are on the crystal's structure and ground state.", "r²SCAN can choose the wrong magnetic order, or give one to a crystal that really has none."], "values": {"band_gap_eV": 1.45, "gap_type": "between opposite spins", "valence_top_at": "Γ", "conduction_bottom_at": "Γ", "least_direct_gap_eV": 1.56, "least_direct_gap_at": "Γ"}, "structure": {"cell": {"a": 5.381, "c": 7.329}, "sites": [["Li", "2a", 0, 0, 0], ["Sr", "4d", 0, 0.5, 0.25], ["Co", "2b", 0, 0, 0.5], ["N", "4f", 0.2644, 0.2644, 0]], "relaxed_in": "r²SCAN", "starting_structure": "a calculated one from the Materials Project"}, "ground_state": {"method": "r²SCAN", "program": "dft", "energy_above_hull_meV_per_atom": 0, "band_gap_eV": 0.48, "magnetic_order": "ferromagnetic"}, "notes_on_the_results": {"notes": ["The valence top is in the majority spin, and the conduction bottom in the other."]}, "run_times": {"this_property": ["HSE06 single point (12 atoms, 32 k-points, spin-polarised): 20 s on 16 vCPUs (AMD EPYC)."]}}